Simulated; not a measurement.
{"property": "how strain changes a point defect's energies", "host": "B2 RuAl", "formula": "RuAl", "defect": "Fe on a site of Ru", "symbol": "Fe_Ru", "method": "Plane-wave PAW DFT, in a supercell of 128 sites with 6×6×6 k-points, Methfessel–Paxton smearing of 0.2 eV and the defect's own symmetry, at 0 K and without vibrations, dispersion or spin–orbit coupling. It started on that site and was rattled and relaxed, and no other site was searched. PBEsol relaxed the atoms to 0.005 eV/Å without strain, and to 0.01 at each strain of the series. r²SCAN and RPBE each moved the atoms again, without strain. Each method has its own lattice and elastic constants, and its cutoff's middle is 390 eV in PBEsol, 570 eV in r²SCAN and 390 eV in RPBE. Each relaxed cell was searched for lower electronic states of that symmetry. A strained one starts from the unstrained structure and magnetic order, so another form may come lower under strain. Dipoles come from the stress less the perfect supercell's, averaged over the defect's own symmetry.", "known_error": "On about 4×4×4 k-points the main method (PBEsol, or RPBE in Fe, Co and Ni) missed 63 measured volumes of solutes and vacancies in elemental metals by just over 25% of their mean size on average, with every clear sign right, which narrowly fails a mark that was set beforehand. It was worst in iron and for both vacancies that were checked, whose contractions came out about twice the measured ones. No compound was checked. The series' departures from straight lines depend on the k-mesh, and are unsure.", "definitions": "Strain and stress are positive in tension. The conventional cell's a lies along x and its b in the plane of x and y, and tensors are listed as xx, yy, zz, yz, xz and xy. The elastic dipole is minus the formation energy's slope in the strain, with the atoms' chemical potentials fixed. The relaxation volume is that energy's slope in the pressure, where 1 Å³ is 6.24 meV/GPa. It's the crystal's change of volume at a fixed number of sites. An atom's listed neighbours are only its nearest, and may leave out bonds that are over about a tenth longer. Under biaxial strain the crystal is a film on the named plane with a free face, and under uniaxial stress a bar along the named direction with free sides, both by linear elasticity.", "notes": [], "host_crystal": {"space_group": "Pm-3m", "a_b_c_Å": {"PBEsol": [2.976, 2.976, 2.976], "r²SCAN": [2.983, 2.983, 2.983], "RPBE": [3.021, 3.021, 3.021]}, "volume_per_atom_Å3": {"PBEsol": 13.18, "r²SCAN": 13.27, "RPBE": 13.79}, "bulk_modulus_GPa": {"PBEsol": 219, "r²SCAN": 221, "RPBE": 194}, "elastic_constants_in_PBEsol_GPa": {"C11": 337, "C12": 160, "C44": 136}}, "structure_in_PBEsol": {"point_group_within_0.04_Å": "m-3m", "in_words": "One Fe has 8 Al at 2.61 Å and 6 Ru at 2.92 Å, and lies on a site of Ru, which in the perfect crystal has 8 neighbours at a mean 2.58 Å. The largest moments, in μB, are 2.04 on Fe.", "nearest_atoms_Å": ["Fe 0.00 0.00 0.00", "Al 1.51 1.51 1.51", "Al -1.51 1.51 1.51", "Al 1.51 1.51 -1.51", "Al -1.51 1.51 -1.51", "Al -1.51 -1.51 1.51", "Al 1.51 -1.51 1.51", "Al -1.51 -1.51 -1.51", "Al 1.51 -1.51 -1.51", "Ru 0.00 0.00 2.92", "Ru 2.92 0.00 0.00", "Ru -2.92 0.00 0.00", "Ru 0.00 0.00 -2.92", "Ru 0.00 2.92 0.00", "Ru 0.00 -2.92 0.00"]}, "change_in_the_cell's_moment_μB": {"PBEsol": 2.1, "r²SCAN": 1.0, "RPBE": 2.2}, "guest's_moment_μB": {"PBEsol": 2.0, "r²SCAN": 2.8, "RPBE": 2.4}, "Bader_charges_and_volumes_in_PBEsol": "Fe -0.58 e and 14.8 Å³; the perfect host's Al +1.95 e and 5.3 Å³; the perfect host's Ru -1.95 e and 21.1 Å³", "elastic_dipole_eV": {"PBEsol": [-1.9, -1.9, -1.9, 0.0, 0.0, 0.0], "r²SCAN": [0.6, 0.6, 0.6, 0.0, 0.0, 0.0], "RPBE": [-0.5, -0.5, -0.5, 0.0, 0.0, 0.0]}, "relaxation_volume_Å3": {"PBEsol": -1.4, "r²SCAN": 0.4, "RPBE": -0.5}, "slopes_of_the_formation_energy": {"meV_per_%_of_biaxial_strain": {"(0 0 1)": {"PBEsol": 20, "r²SCAN": -6, "RPBE": 6}}, "meV_per_%_of_strain_under_uniaxial_stress": {"[1 0 0]": {"PBEsol": 7, "r²SCAN": -2, "RPBE": 2}}}, "agreement_of_the_methods": "Each of the defect's volumes and slopes has 3 methods. Of the 2 that aren't close to zero, they differ on the sign of 2 (the volume of the defect and the biaxial slope for the defect on (0 0 1)), and their range is a median 132% of the largest size.", "series_in_PBEsol": {"hydrostatic_pressure": {"volume_change_%": [-1.5, 0.0, 1.5], "pressure_GPa": [3.41, 0.0, -3.17], "defect": {"change_in_formation_energy_meV": [-32, 0, 25], "mean_distance_from_Fe_to_its_8_nearest_Al_Å": [2.591, 2.611, 2.631]}}, "biaxial_strain_on_(0 0 1)": {"strain_%": [-2.0, -1.0, 0.0, 1.0, 2.0], "stress_GPa": [-7.35, -3.56, 0.0, 3.35, 6.53], "volume_change_per_unit_strain": 1.05, "defect": {"change_in_formation_energy_meV": [-56, -24, 0, 16, 24], "mean_distance_from_Fe_to_its_8_nearest_Al_Å": [2.583, 2.597, 2.611, 2.625, 2.639]}}, "uniaxial_stress_along_[1 0 0]": {"strain_%": [-1.0, 0.0, 1.0], "stress_GPa": [-2.4, 0.0, 2.28], "volume_change_per_unit_strain": 0.36, "defect": {"change_in_formation_energy_meV": [-8, 0, 6], "mean_distance_from_Fe_to_its_8_nearest_Al_Å": [2.606, 2.611, 2.615]}}}, "run_times": ["PBEsol relaxation, in the DFT code (128 atoms): 198 s on 32 vCPUs (Intel Xeon).", "PBEsol relaxation and search for lower states of the perfect supercell, in the DFT code (128 atoms): 69 s on 32 vCPUs (AMD EPYC).", "PBEsol relaxation and search for lower states, in the DFT code (128 atoms): 517 s on 32 vCPUs (AMD EPYC).", "PBEsol relaxations and searches for lower states under strain of the perfect supercell, in the DFT code, 3 runs (128 atoms): 167 to 805 s each on 32 vCPUs (AMD EPYC).", "PBEsol relaxations and searches for lower states under strain, in the DFT code, 3 runs (128 atoms): 985 to 1,909 s each on 32 vCPUs (AMD EPYC 9755, Intel Xeon).", "r²SCAN relaxation and search for lower states of the perfect supercell, in the DFT code (128 atoms): 201 s on 32 vCPUs (AMD EPYC).", "r²SCAN relaxation and search for lower states, in the DFT code (128 atoms): 405 s on 32 vCPUs (AMD EPYC).", "RPBE relaxation and search for lower states of the perfect supercell, in the DFT code (128 atoms): 80 s on 32 vCPUs (AMD EPYC).", "RPBE relaxation and search for lower states, in the DFT code (128 atoms): 812 s on 32 vCPUs (Intel Xeon)."]}